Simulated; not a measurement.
{"material": "amorphous SiO₂/largely crystalline HfO₂ with an oxide layer of 50% Tm and 50% Y", "family": "dipole layers between amorphous silica and largely crystalline hafnia", "design": {"dopant": "Y", "codopant": "Tm", "share": 50}, "added_cations_1e14_per_cm2": {"Tm": 3.63, "Y": 3.63}, "method": "Learned potentials made this structure. NEP89 quenched the two films, and PET-MAD relaxed them, and then, with every mass set to 25 u, melted the middle of the stack at 5000 K, held it at 3200 K for 4.5 ps, cooled it to 1400 K in 9 ps and then to 100 K, and relaxed it. r²SCAN in our DFT code at 500 eV (PAW, Γ point, dipole correction) then relaxed it for up to 12 steps, towards 0.12 eV/Å. Atoms tagged 0 stayed where the potentials put them, and those tagged 2 moved as one body. The undoped stacks' and crystalline oxides' values were calculated beforehand in our DFT code, with the same PAW files. A threshold shift is the vacuum step of a blank, which is the same stack with a layer of HfO₂, less this stack's. The learned potential is poor for open 4f shells, so it melted Lu in place of Tm, and only the DFT relaxation tells the two apart. There Tm is trivalent, with its 4f electrons held in the core, so their levels are left out of the gap.", "check_against_measurements": "This method missed its check: for six elements, differences between mean shifts were 0.32 V off, where 0.25 was allowed and predicting no change gives 0.44. That supports a large change's direction, and not its size. The other quantities are unchecked. No measured shift was compared for Tm. Measured with Y alone, in other stacks: −0.14 V for 0.1 nm of its oxide, and −0.22 V for 0.7 nm (Zheng et al., IEEE Transactions on Electron Devices, 2022).", "limits": "There is no silicon channel, gate metal or fixed charge, and the layer was put at the interface by hand. The potentials have no explicit long-range electrostatics. PET-MAD's energies favour large dipoles more than r²SCAN's do, so it probably exaggerates differences between layers. The slab's free faces can set its gap. The melt's height is fixed by an assumed volume for each oxide, which the added thickness mostly repeats.", "note": "This is one small glass. Its step scatters from glass to glass by 0.6 to 1.2 V, depending on the layer, so only the mean of many is a prediction. A state's shares are as our DFT code divides it among the atoms, and another division would give other shares.", "caution": "Some of these results are doubtful; see the notes after them.", "zero_of_the_shifts": "The blank only adds HfO₂ to HfO₂, which should shift nothing, yet its vacuum step lies 0.26 ± 0.05 V from that of the stack with no layer, for an unknown cause. So the zero of these shifts is unsure by about that much, and those from the blank were mostly more negative than the measured ones.", "threshold_shift_of_all_cells_V": {"mean": -0.305, "standard_error": 0.077, "cells": 127, "mean_from_the_stack_with_no_layer": -0.043}, "r2SCAN": {"vacuum_step_hafnia_less_silica_eV": -0.654, "slab_gap_eV": 4.094, "highest_filled_state_shares": {"O": 0.95, "Si": 0.0, "Hf": 0.05, "Y": 0.0, "Tm": 0.0}, "lowest_empty_state_shares": {"O": 0.42, "Si": 0.0, "Hf": 0.53, "Y": 0.04, "Tm": 0.01}, "threshold_shift_V": -0.315, "largest_force_left_eV_per_angstrom": 0.117, "dopants": {"Tm": {"effective_coordination_number": 5.1, "oxygen_bond_angstrom": 2.194, "share_of_its_oxygens_on_Si": 0.75, "share_of_its_oxygens_on_Hf": 0.31}, "Y": {"effective_coordination_number": 5.45, "oxygen_bond_angstrom": 2.26, "share_of_its_oxygens_on_Si": 0.38, "share_of_its_oxygens_on_Hf": 0.62}}, "Si_O_Si_bridges": 40, "oxygens_on_one_Si": 16, "O_O_bonds": 0}, "structure_from_the_learned_potentials": {"cell_angstrom": [10.5, 10.5, 29.0], "elements": "O O O Si O O Si O O Si Si Si O O Si Si O Si O Si O Si Si Si O O Si O Si O O O Si Si O O Si O O Si O O Si O O O O O O O O O O Si O Si Si O O Si O O O O O O O O Si O O O O Hf Hf O O O O O O O O Hf Hf O O Hf O O O Hf O O O O Hf Hf O O O O Hf O Hf O O O Hf O Hf Hf O O O O O Hf Hf Hf O O O Hf Hf O O Hf O Hf O O O Hf O Hf O O O O Hf O Hf O O Y O O O O Tm O O O O Y Tm O O Y Y O Tm Tm", "tags": "01101111001111000100001000001101110101111011110100001100111001111000101021211221222121121211111111222211122221221211122112212211122222112112221111111111111111111111", "positions_angstrom": [[9.99, 1.163, 5.336], [7.65, 1.306, 10.631], [8.32, 9.469, 13.37], [6.334, 0.602, 7.126], [10.354, 8.239, 9.296], [0.002, 9.416, 11.892], [8.617, 2.587, 10.815], [2.402, 6.037, 12.236], [8.33, 4.993, 7.829], [7.31, 4.896, 9.093], [0.44, 1.662, 9.162], [4.63, 8.895, 9.855], [4.513, 1.664, 10.634], [10.395, 0.224, 9.615], [10.016, 8.405, 7.717], [2.273, 7.023, 6.946], [2.165, 5.665, 6.048], [5.902, 6.686, 11.211], [5.89, 4.426, 8.412], [10.462, 2.546, 6.125], [2.137, 4.033, 8.117], [7.879, 7.685, 5.903], [3.586, 4.974, 11.97], [8.198, 4.75, 6.212], [9.816, 9.944, 7.216], [5.176, 10.099, 6.574], [4.969, 8.501, 6.796], [7.59, 0.715, 6.107], [7.976, 3.415, 13.58], [6.886, 6.191, 10.012], [8.616, 7.689, 7.34], [3.642, 3.843, 13.154], [0.875, 5.57, 11.716], [9.957, 9.377, 10.374], [2.608, 6.528, 8.471], [7.874, 3.855, 10.189], [9.007, 10.452, 5.891], [2.035, 1.612, 9.395], [3.472, 4.624, 10.366], [7.204, 10.366, 10.06], [0.125, 0.384, 14.03], [3.49, 7.952, 6.351], [4.481, 10.482, 15.401], [8.336, 9.293, 10.433], [10.147, 2.563, 10.284], [5.834, 9.73, 10.604], [8.546, 9.016, 5.139], [10.295, 6.714, 11.78], [6.987, 0.029, 8.491], [0.841, 7.789, 6.995], [8.214, 6.169, 5.369], [1.482, 3.083, 5.764], [5.166, 5.481, 12.074], [9.935, 9.554, 13.448], [6.249, 7.796, 6.058], [5.566, 3.624, 7.013], [2.34, 5.13, 9.284], [0.207, 9.229, 16.715], [4.614, 7.549, 10.762], [2.477, 4.132, 6.532], [10.492, 2.224, 7.708], [8.836, 2.624, 12.427], [3.331, 9.867, 9.98], [2.438, 1.199, 11.986], [6.753, 7.367, 12.409], [5.664, 2.043, 7.326], [4.088, 3.887, 6.385], [4.992, 8.235, 8.385], [3.079, 0.958, 10.48], [6.736, 4.058, 5.965], [0.986, 5.231, 10.115], [9.41, 3.754, 5.782], [3.495, 0.379, 21.847], [1.183, 9.02, 18.557], [2.082, 5.636, 22.332], [10.231, 8.176, 14.33], [4.975, 10.437, 13.826], [8.703, 2.137, 23.812], [8.705, 9.133, 23.813], [0.06, 2.092, 16.924], [0.967, 0.386, 22.047], [6.218, 3.887, 22.047], [0.645, 9.137, 23.859], [3.794, 7.49, 16.273], [9.999, 0.385, 23.439], [5.384, 7.337, 17.457], [2.551, 7.626, 17.951], [2.083, 9.136, 22.332], [7.493, 2.187, 20.198], [8.704, 5.637, 23.814], [4.668, 2.075, 19.504], [8.667, 3.724, 19.728], [8.757, 3.073, 14.936], [0.115, 7.122, 18.362], [5.583, 4.82, 16.1], [4.843, 9.784, 18.855], [1.649, 5.749, 18.13], [3.796, 3.795, 19.756], [8.746, 7.38, 21.854], [3.453, 9.134, 23.805], [8.747, 0.381, 21.856], [0.645, 2.137, 23.86], [3.562, 0.43, 19.736], [3.2, 9.472, 15.714], [6.438, 5.594, 17.737], [6.219, 0.388, 22.046], [3.494, 3.883, 21.849], [0.966, 3.886, 22.044], [4.746, 7.386, 23.434], [0.005, 4.247, 18.557], [7.335, 9.137, 22.34], [2.081, 2.137, 22.332], [7.403, 9.136, 20.087], [5.893, 2.136, 23.86], [9.935, 1.99, 19.731], [7.815, 5.547, 20.047], [1.996, 0.513, 18.151], [4.746, 0.385, 23.432], [9.999, 3.885, 23.438], [6.465, 9.153, 18.044], [2.256, 2.187, 20.258], [0.968, 7.385, 22.046], [6.22, 7.387, 22.049], [1.047, 2.38, 18.662], [4.746, 3.886, 23.433], [5.893, 5.636, 23.861], [10.241, 5.679, 16.154], [9.539, 7.556, 16.277], [2.294, 5.384, 19.961], [7.333, 2.137, 22.339], [3.452, 2.134, 23.802], [3.454, 5.637, 23.804], [0.646, 5.635, 23.859], [9.999, 7.385, 23.438], [2.59, 3.665, 17.93], [9.582, 3.823, 16.543], [3.496, 7.382, 21.847], [10.028, 9.481, 19.59], [2.253, 9.351, 20.222], [8.744, 3.884, 21.856], [7.334, 5.637, 22.341], [5.893, 9.138, 23.86], [8.578, 0.398, 19.697], [7.937, 7.473, 17.725], [7.99, 4.102, 17.731], [1.364, 0.548, 15.859], [2.762, 5.753, 16.273], [4.891, 7.299, 14.581], [1.673, 2.567, 14.869], [7.782, 0.114, 17.929], [6.438, 8.818, 14.112], [6.397, 3.096, 13.546], [8.03, 5.024, 13.363], [3.993, 1.483, 15.696], [0.552, 4.259, 12.561], [3.349, 3.654, 15.708], [8.798, 6.982, 13.076], [7.792, 7.207, 15.079], [5.214, 4.93, 19.031], [8.934, 7.488, 19.716], [4.687, 1.882, 12.735], [5.773, 9.726, 16.1], [0.825, 2.28, 12.988], [6.081, 5.568, 14.187]]}, "structure_after_r2SCAN": {"cell_angstrom": [10.5, 10.5, 29.0], "elements": "O O O Si O O Si O O Si Si Si O O Si Si O Si O Si O Si Si Si O O Si O Si O O O Si Si O O Si O O Si O O Si O O O O O O O O O O Si O Si Si O O Si O O O O O O O O Si O O O O Hf Hf O O O O O O O O Hf Hf O O Hf O O O Hf O O O O Hf Hf O O O O Hf O Hf O O O Hf O Hf Hf O O O O O Hf Hf Hf O O O Hf Hf O O Hf O Hf O O O Hf O Hf O O O O Hf O Hf O O Y O O O O Tm O O O O Y Tm O O Y Y O Tm Tm", "tags": "01101111001111000100001000001101110101111011110100001100111001111000101021211221222121121211111111222211122221221211122112212211122222112112221111111111111111111111", "positions_angstrom": [[9.99, 1.163, 5.336], [7.67, 1.279, 10.634], [8.15, 9.579, 13.303], [6.334, 0.602, 7.126], [10.357, 8.233, 9.29], [-0.099, 9.432, 11.894], [8.608, 2.575, 10.808], [2.342, 6.128, 12.153], [8.33, 4.993, 7.829], [7.31, 4.896, 9.093], [0.428, 1.638, 9.153], [4.601, 8.904, 9.837], [4.469, 1.676, 10.608], [10.37, 0.207, 9.607], [10.016, 8.405, 7.717], [2.273, 7.023, 6.946], [2.165, 5.665, 6.048], [5.844, 6.696, 11.172], [5.89, 4.426, 8.412], [10.462, 2.546, 6.125], [2.137, 4.033, 8.117], [7.879, 7.685, 5.903], [3.513, 5.036, 11.95], [8.198, 4.75, 6.212], [9.816, 9.944, 7.216], [5.176, 10.099, 6.574], [4.969, 8.501, 6.796], [7.59, 0.715, 6.107], [7.826, 3.458, 13.503], [6.872, 6.186, 10.014], [8.616, 7.689, 7.34], [3.551, 3.948, 13.163], [0.814, 5.629, 11.67], [9.92, 9.358, 10.363], [2.608, 6.528, 8.471], [7.882, 3.836, 10.156], [9.007, 10.452, 5.891], [2.026, 1.586, 9.302], [3.404, 4.615, 10.369], [7.182, 10.353, 10.061], [-0.054, 0.471, 13.954], [3.49, 7.952, 6.351], [4.302, 10.581, 15.364], [8.3, 9.25, 10.382], [10.161, 2.528, 10.316], [5.801, 9.734, 10.602], [8.546, 9.016, 5.139], [10.227, 6.766, 11.731], [6.987, 0.029, 8.491], [0.841, 7.789, 6.995], [8.214, 6.169, 5.369], [1.482, 3.083, 5.764], [5.102, 5.506, 12.037], [9.76, 9.628, 13.41], [6.249, 7.796, 6.058], [5.566, 3.624, 7.013], [2.296, 5.138, 9.276], [-0.124, 9.372, 16.65], [4.553, 7.547, 10.714], [2.477, 4.132, 6.532], [10.492, 2.224, 7.708], [8.796, 2.678, 12.42], [3.304, 9.871, 9.929], [2.342, 1.218, 11.884], [6.647, 7.424, 12.364], [5.664, 2.043, 7.326], [4.088, 3.887, 6.385], [4.992, 8.235, 8.385], [3.049, 0.96, 10.419], [6.736, 4.058, 5.965], [0.921, 5.247, 10.074], [9.41, 3.754, 5.782], [3.115, 0.498, 21.757], [0.85, 9.129, 18.477], [1.702, 5.755, 22.242], [10.037, 8.255, 14.297], [4.763, 10.516, 13.776], [8.323, 2.256, 23.722], [8.325, 9.252, 23.723], [-0.121, 2.294, 16.74], [0.587, 0.505, 21.957], [5.838, 4.006, 21.957], [0.265, 9.256, 23.769], [3.546, 7.595, 16.188], [9.619, 0.504, 23.349], [5.072, 7.422, 17.435], [2.22, 7.755, 17.801], [1.703, 9.255, 22.242], [7.158, 2.304, 20.116], [8.324, 5.756, 23.724], [4.33, 2.185, 19.482], [8.334, 3.823, 19.644], [8.482, 3.149, 14.923], [-0.194, 7.232, 18.273], [5.379, 4.91, 16.067], [4.482, 9.92, 18.714], [1.372, 5.87, 18.018], [3.446, 3.899, 19.687], [8.366, 7.499, 21.764], [3.073, 9.252, 23.715], [8.367, 0.5, 21.766], [0.264, 2.256, 23.77], [3.214, 0.545, 19.645], [2.985, 9.608, 15.653], [6.154, 5.702, 17.748], [5.839, 0.507, 21.956], [3.114, 4.002, 21.759], [0.586, 4.005, 21.954], [4.366, 7.505, 23.344], [-0.308, 4.364, 18.489], [6.955, 9.256, 22.25], [1.701, 2.256, 22.241], [7.044, 9.234, 20.006], [5.512, 2.255, 23.77], [9.575, 2.08, 19.536], [7.433, 5.661, 19.91], [1.675, 0.623, 18.074], [4.366, 0.504, 23.342], [9.619, 4.004, 23.348], [6.144, 9.252, 18.002], [1.889, 2.308, 20.168], [0.588, 7.504, 21.956], [5.84, 7.506, 21.958], [0.734, 2.507, 18.55], [4.366, 4.004, 23.343], [5.513, 5.754, 23.771], [9.971, 5.788, 16.073], [9.256, 7.671, 16.234], [1.949, 5.522, 19.867], [6.953, 2.256, 22.248], [3.072, 2.253, 23.712], [3.073, 5.756, 23.714], [0.266, 5.754, 23.768], [9.619, 7.504, 23.348], [2.295, 3.785, 17.855], [9.286, 3.961, 16.494], [3.116, 7.5, 21.757], [9.678, 9.578, 19.502], [1.909, 9.456, 20.136], [8.364, 4.003, 21.766], [6.954, 5.756, 22.25], [5.513, 9.257, 23.77], [8.236, 0.505, 19.613], [7.64, 7.59, 17.651], [7.682, 4.195, 17.673], [1.147, 0.637, 15.79], [2.554, 5.841, 16.198], [4.695, 7.379, 14.52], [1.646, 2.527, 14.722], [7.442, 0.228, 17.859], [6.247, 8.905, 14.019], [6.273, 3.089, 13.4], [7.878, 5.065, 13.28], [3.952, 1.599, 15.717], [0.504, 4.338, 12.546], [3.198, 3.727, 15.67], [8.692, 7.013, 13.013], [7.568, 7.27, 14.988], [4.856, 5.024, 18.953], [8.619, 7.594, 19.641], [4.529, 1.948, 12.717], [5.568, 9.757, 16.023], [0.722, 2.309, 12.87], [5.938, 5.674, 14.182]]}, "notes_on_the_results": {"known_limit": "Where our DFT code holds a lanthanide's 4f shell in the core, it uses pslibrary's PAW files with an added f projector. That projector was set by agreement with VASP, so a repeat in VASP isn't wholly independent. "}, "run_times": ["melt and quench of 2 cells with the learned potential PET-MAD, 64 runs (164 atoms): 2,358 to 5,002 s each on 4 vCPUs (AMD EPYC, Intel Xeon).", "r²SCAN relaxation in our DFT code, 128 runs (164 atoms): 153 to 1,364 s each on 16 vCPUs (AMD EPYC, Intel Xeon).", "HSE06 single point in our DFT code, 4 runs (164 atoms): 832 to 1,126 s each on 16 vCPUs (AMD EPYC, Intel Xeon)."]}